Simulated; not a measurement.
{"formula": "LiCdSbF6", "space_group": "P312", "property": "Bader charges", "method": {"name": "r²SCAN, with Bader's analysis of the density", "program": "our DFT code", "known_error": "In our tests on over 100 crystals, our DFT code's and VASP's mean charges of an element differed by 0.01 e in the median, and by about 0.3 e at most, in perchlorates, where our DFT code's match a calculation with all the electrons."}, "notes": ["A Bader charge is not an oxidation state: in a salt it's usually smaller, and in an alloy it also counts how the atoms share the space.", "Our own script averages the atoms' charges, and gives any maximum of the density on a bond between two like atoms of a non-metal or metalloid to those atoms.", "The values leave out spin–orbit coupling.", "The remaining notes are on the crystal's structure and ground state.", "The gap of a halide in r²SCAN is typically 25 to 35% too narrow, by our tests."], "values": {"mean_charges_e": {"Li": 0.92, "Cd": 1.5, "Sb": 2.3, "F": -0.79}, "mean_basin_volumes_Å3": {"Li": 3.1, "Cd": 14.3, "Sb": 15.5, "F": 15.1}}, "structure": {"cell": {"a": 5.395, "c": 4.898}, "sites": [["Li", "1a", 0, 0, 0], ["Cd", "1c", "1/3", "2/3", 0], ["Sb", "1f", "2/3", "1/3", 0.5], ["F", "6l", 0.3214, 0.0113, 0.7628]], "relaxed_in": "r²SCAN", "starting_structure": "a calculated one from the Alexandria database"}, "ground_state": {"method": "r²SCAN", "program": "our DFT code", "energy_above_hull_meV_per_atom": 103, "magnetic_order": "none"}, "run_times": {"this_property": ["Our DFT code, r²SCAN single point with Bader charges (9 atoms, 392 k-points): 6 s on 4 vCPUs (AMD EPYC)."]}}